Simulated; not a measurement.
{"property": "adsorption energy beyond DFT", "adsorbate": "pyridine", "adsorbate_name": "pyridine", "adsorbate_formula": "C5H5N", "surface": "Mo(110), with half a layer of O in threefold hollows (2×1)", "series": ["Adsorption of aromatic rings on Mo(110), with half a layer of O in threefold hollows (2×1), changing the ring", "Adsorption of pyridine on metals with adsorbed O, changing the metal, with its usual cover of O", "Adsorption of pyridine on the metals, nitrides and oxides that meet in selective deposition, changing the surface"], "definition": "The energy of the slab with one adsorbate, less those of the relaxed clean slab and the free adsorbate, so that a negative one means binding. It has no zero-point, thermal or spin–orbit term.", "slab": "The slab was cut from the bulk crystal, with 4 atomic layers. The lowest 2 are held at the bulk's places. Its cell has 64 Mo and 8 O, and one adsorbate on one side, which is 0.89 per nm².", "structures": "A value beyond DFT is from single points on r²SCAN+rVV10's lattice and structures, and not at its own minimum. The structure with the adsorbate is the lowest found in which it stays whole, from poses that learned potentials proposed. Its N is bonded to 2 Mo of the surface.", "methods": {"RPA": "Exact exchange and the RPA's correlation on PBEsol's orbitals, with PAW, cutoffs of 570 eV for the orbitals and 200 eV for the response, and the DFT code's own corrections for that cutoff and for the mesh. It takes the whole slab, without spin, in a cell 24 Å high, with a shifted 2×2 mesh, and the free adsorbate in a box. The slab has Fermi–Dirac smearing of 0.1 eV.", "the functionals": "Plane-wave PAW DFT, with a dipole correction and Gaussian smearing of 0.2 eV, extrapolated to none. r²SCAN+rVV10 relaxed the slabs at a cutoff of 570 eV with a Γ-centred 3×3 mesh. rev-vdW-DF2 and vdW-DF2 each relaxed the lowest structure and its references again, with no search of its own (so a looser form may be lower in it) and with the slab scaled to its own lattice, at 510 eV (570 for vdW-DF2). The free adsorbate is in a box, at Γ with 0.01 eV of smearing, relaxed from a conformer that the learned potential OrbMol chose. The DFT code's cutoffs are the middle of a smooth edge, and its single points have its search for lower electronic states. The slab's runs have no spin."}, "known_errors": {"beyond DFT": "This sort of face and adsorbate is unchecked against measurements. Against 16 measured energies of NH₃ and small organic molecules on Cu, Ag, Au and Pt, RPA erred by 0.12 eV (18%) on average, and missed our marks for changes between like cases; r²SCAN+rVV10 erred by 0.22 eV (31%) in the same cases. In tests of convergence alone, a finer mesh or a higher response cutoff moved the RPA by 0.01 eV (1%) on average.", "the functionals": "This sort of face wasn't checked against measurements. On others r²SCAN+rVV10 mostly bound small adsorbates too strongly, with mean errors of 23% for atoms, radicals and CO on bare metals, 31% for other molecules there and 41% on bare conducting compounds. Against the RPA on its own structures, on Cu, Ru, Mo and TiN, r²SCAN+rVV10 bound molecules more strongly by 0.42 eV on average (44%, in 38 cases), and atoms and radicals by 0.45 eV (12%, in 17). rev-vdW-DF2 did so by 21% and 13%. In 70 random cases, two searches that were at least as thorough as this one differed by over 0.05 eV in five (by up to 1.2 eV, or about 50%), and in a sixth only one of them found a minimum with the molecule whole. So a lower structure is missed in a few per cent or more. In 25 cases, 1.3 to 2 times the area moved the energy by 0.02 eV on average (1%), and 0.19 at most. On ten metallic faces two more held layers moved CO's and O's energies by 0.06 eV on average (2%), and by 0.13 at most."}, "notes": ["The pattern of O is borrowed from W(110)."], "adsorption_energy_eV": {"RPA": -1.04, "r²SCAN+rVV10": -1.3, "rev-vdW-DF2": -1.15, "vdW-DF2": -0.83}, "agreement": "All the methods agree on the sign.", "structure": {"about": "In Å, from the slab's nearest atom, with z along the outward normal.", "cell_ang": [[10.891, 0.0, 0.0], [-3.63, 10.268, 0.0], [0.0, 0.0, 29.0]], "adsorbate": ["C 2.85 0.51 4.22", "C 2.61 -0.75 3.71", "C 1.74 -0.89 2.63", "N 1.17 0.17 2.02", "C 1.35 1.38 2.59", "C 2.18 1.59 3.67", "H 3.54 0.65 5.05", "H 3.07 -1.64 4.12", "H 1.47 -1.87 2.26", "H 0.80 2.21 2.14", "H 2.30 2.60 4.05"], "nearest_atoms_of_the_slab": ["Mo 0.00 0.00 0.00", "O -0.60 -1.72 1.02", "Mo 1.65 2.70 -0.21", "Mo 2.57 0.06 -0.13", "Mo 0.84 -2.60 -0.15", "O -1.50 0.95 1.03", "O 3.09 3.50 1.00", "Mo -0.96 2.55 -0.13", "O 0.35 -4.22 1.00", "O 4.01 0.93 1.03", "Mo 3.47 -2.48 -0.19", "O 4.89 -1.65 1.01", "O -2.38 3.50 1.00", "Mo 0.75 5.22 -0.18"]}, "run_times": ["the RPA on PBEsol's orbitals, in the DFT code, 2 runs (72 to 83 atoms): 219 to 234 s each on one H200.", "the RPA on PBEsol's orbitals, for the free adsorbate, in the DFT code (11 atoms): 29 s on one H200."]}